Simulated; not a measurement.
{"formula": "Y5Mg8Cu5", "space_group": "Pmma", "property": "electric field gradients and quadrupole couplings", "method": {"name": "r²SCAN", "program": "dft", "known_error": "In our tests on 74 crystals, 83 quadrupole couplings of various elements lay typically 10% from the measured ones, and within 25% four times in five, though small ones can be far off."}, "notes": ["The gradients are for atoms at rest. Vzz is the tensor's principal value of largest size. A coupling is the size of eQVzz/h, for the isotope's tabulated quadrupole moment Q (Stone, IAEA, INDC(NDS)-0833, 2021). A site's number counts its element's sites in the structure's order."], "caution": "Some of these results are doubtful; see the notes after them.", "structure": {"cell": {"a": 26.459, "b": 3.957, "c": 7.421}, "sites": [["Y", "2e", 0.25, 0, 0.1988], ["Y", "4i", 0.106, 0, 0.0747], ["Y", "4i", 0.1496, 0, 0.5726], ["Mg", "2b", 0, 0.5, 0], ["Mg", "2f", 0.25, 0.5, 0.5407], ["Mg", "4i", 0.0238, 0, 0.7004], ["Mg", "4j", 0.0606, 0.5, 0.4044], ["Mg", "4j", 0.1905, 0.5, 0.9044], ["Cu", "2e", 0.25, 0, 0.7819], ["Cu", "4j", 0.0888, 0.5, 0.7844], ["Cu", "4j", 0.167, 0.5, 0.2825]], "relaxed_in": "r²SCAN", "starting_structure": "a calculated one from the Materials Project"}, "values": {"sites": {"Y1": {"Vzz_1e21_V_per_m2": -3.19, "asymmetry": 0.96}, "Y2": {"Vzz_1e21_V_per_m2": 5.77, "asymmetry": 0.01}, "Y3": {"Vzz_1e21_V_per_m2": 2.7, "asymmetry": 0.42}, "Mg1": {"Vzz_1e21_V_per_m2": -1.37, "asymmetry": 0.33, "isotope": "25Mg", "quadrupole_coupling_size_MHz": 6.6, "highest_NQR_line_MHz": 1.94}, "Mg2": {"Vzz_1e21_V_per_m2": null}, "Mg3": {"Vzz_1e21_V_per_m2": -0.8, "asymmetry": 0.27, "isotope": "25Mg", "quadrupole_coupling_size_MHz": 3.84, "highest_NQR_line_MHz": 1.13}, "Mg4": {"Vzz_1e21_V_per_m2": 0.49, "asymmetry": 0.84, "isotope": "25Mg", "quadrupole_coupling_size_MHz": 2.36, "highest_NQR_line_MHz": 0.642}, "Mg5": {"Vzz_1e21_V_per_m2": -0.26, "asymmetry": 0.15, "isotope": "25Mg", "quadrupole_coupling_size_MHz": 1.23, "highest_NQR_line_MHz": 0.368}, "Cu1": {"Vzz_1e21_V_per_m2": 0.8, "asymmetry": 0.44, "Vzz_axis": "along b", "isotope": "63Cu", "quadrupole_coupling_size_MHz": 4.27, "highest_NQR_line_MHz": 2.2}, "Cu2": {"Vzz_1e21_V_per_m2": -1.71, "asymmetry": 0.61, "Vzz_axis": "towards a neighbouring Mg", "isotope": "63Cu", "quadrupole_coupling_size_MHz": 9.11, "highest_NQR_line_MHz": 4.83}, "Cu3": {"Vzz_1e21_V_per_m2": 2.72, "asymmetry": 0.46, "Vzz_axis": "along b", "isotope": "63Cu", "quadrupole_coupling_size_MHz": 14.5, "highest_NQR_line_MHz": 7.48}}}, "ground_state": {"method": "r²SCAN", "program": "dft", "energy_above_hull_meV_per_atom": 1, "magnetic_order": "none"}, "notes_on_the_results": {"notes": ["In 10²¹ V/m², Vzz comes out as −0.13 (asymmetry 0.10) at Mg2. That isn't given as a value, since it changes much with the k-points.", "At Cu1, a coarser mesh of k-points changes the gradient by 16%.", "By Löwdin's projections, Cu1's d orbitals hold 9.81 electrons, and dxy + dx²−y² − (dxz + dyz)/2 − dz² is −0.02, with z along the axis of Vzz; Cu2's d orbitals hold 9.77 electrons, and dxy + dx²−y² − (dxz + dyz)/2 − dz² is −0.02, with z along the axis of Vzz; Cu3's d orbitals hold 9.72 electrons, and dxy + dx²−y² − (dxz + dyz)/2 − dz² is +0.02, with z along the axis of Vzz. These counts move charge from anions to cations, so they compare only between sites with like neighbours, and to about 0.03 electron. A positive imbalance makes Vzz more positive, but uneven p orbitals, which aren't counted, often outweigh it.", "At Y1, Y2, Y3, Mg1, Mg3, Mg4 and Mg5, a coarser mesh of k-points may change the gradient by up to a quarter, or by 0.04 × 10²¹ V/m² where it is small.", "Where the asymmetry is near 1, Vzz's sign and axis say little."]}, "run_times": {"this_property": ["r²SCAN single point with electric field gradients, 2 runs (36 atoms): 45 s (80 k-points) and 64 s (132 k-points) on 16 vCPUs (AMD EPYC).", "r²SCAN single point (36 atoms, 112 k-points): 79 s on 16 vCPUs (AMD EPYC).", "Together these used 50 vCPU-minutes."]}}